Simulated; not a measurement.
{"material": "amorphous Si₈₁Al₁₉ oxide", "nominal_atomic_percent": {"Al": 6.54, "O": 65.58, "Si": 27.88}, "how_its_cells_were_made": "The learned potential PET-MAD-S 1.6 cooled 6 melts of about 99 atoms (starting temperature 3800 to 4400 K) at 83 to 97 K/ps, with its pressure corrected to DFT's, to 45% of their starting temperature, and then to 300 K in a few ps. VASP, in r²SCAN+rVV10 without spin, then relaxed each glass's atoms and volume at 0 K. Springs kept the hot anions from pairing. So fast a quench leaves more disorder than a real glass has, and the composition may really crystallise or unmix.", "cell": "Number 5 of 6. One cell's values scatter about the glass's.", "atoms_in_the_cell": {"Al": 6, "O": 65, "Si": 28}, "structure": {"method": "A learned potential's quench, last relaxed in r²SCAN+rVV10 by our DFT code.", "cubic_cell_side_angstrom": 11.166, "positions_angstrom": {"Al": [[1.28, 3.81, 8.93], [0.96, 9.56, 9.41], [0.45, 1.13, 8.75], [1.18, 5.16, 11.14], [7.68, 1.33, 6.44], [7.6, 9.73, 6.82]], "O": [[1.28, 6.78, 0.54], [0.3, 3.85, 0.61], [9.28, 6.59, 4.18], [2.27, 3.43, 3.56], [10.79, 2.7, 8.94], [8.87, 7.55, 1.73], [6.53, 9.08, 5.66], [2.71, 0.49, 11.15], [4.05, 2.66, 10.73], [3.38, 7.99, 1.64], [11.01, 10.74, 4.84], [4.42, 10.29, 7.2], [9.81, 6.57, 7.69], [1.72, 9.29, 11.11], [5.55, 4.17, 0.77], [4.23, 4.59, 6.15], [2.59, 8.64, 6.54], [4.72, 5.38, 10.1], [11.01, 2.61, 2.88], [9.16, 9.2, 3.79], [8.91, 4.51, 8.97], [0.28, 7.73, 5.84], [8.9, 0.26, 0.41], [2.12, 8.26, 3.97], [5.75, 10.02, 9.56], [9.43, 8.98, 6.42], [7.02, 3.39, 2.86], [5.03, 6.97, 5.15], [0.01, 0.54, 7.22], [1.96, 1.99, 9.16], [0.77, 2.09, 5.23], [3.46, 6.31, 7.95], [1.86, 4.21, 7.36], [2.13, 10.41, 8.49], [2.62, 10.3, 2.32], [3.33, 7.62, 10.16], [8.29, 2.09, 9.86], [9.81, 4.89, 2.36], [2.44, 4.46, 10.15], [7.41, 8.37, 10.86], [4.65, 9.1, 3.7], [0.09, 8.51, 8.42], [6.7, 1.74, 0.88], [4.53, 2.59, 2.49], [2.23, 0.01, 5.94], [6.9, 2.21, 5.21], [8.47, 11.03, 5.73], [6.71, 0.19, 7.48], [9.13, 2.75, 1.05], [7.76, 8.92, 8.33], [2.31, 6.18, 5.63], [5.66, 7.48, 8.97], [0.32, 11.05, 1.2], [9.39, 6.7, 10.38], [0.11, 4.65, 4.52], [4.33, 5.05, 3.53], [6.95, 7.75, 3.47], [8.85, 3.95, 4.65], [0.22, 5.27, 9.49], [11.08, 11.0, 9.88], [10.0, 9.11, 0.01], [4.43, 0.98, 8.97], [6.52, 4.85, 4.99], [8.7, 2.34, 7.35], [3.1, 4.56, 1.29]], "Si": [[10.5, 7.92, 7.14], [9.6, 10.01, 5.09], [9.88, 5.79, 9.13], [0.76, 3.21, 4.08], [1.89, 10.68, 0.95], [4.06, 4.26, 11.08], [7.29, 3.55, 4.44], [10.37, 3.52, 1.69], [8.89, 7.91, 0.16], [3.55, 3.89, 2.72], [2.83, 10.14, 7.04], [3.23, 8.91, 2.98], [9.14, 2.92, 8.75], [5.81, 8.25, 4.53], [5.34, 10.99, 8.33], [5.01, 5.37, 4.96], [6.66, 8.66, 9.45], [1.85, 7.7, 5.47], [8.55, 7.75, 3.29], [2.47, 7.79, 0.33], [3.3, 1.5, 10.0], [10.28, 10.68, 0.16], [8.19, 1.73, 0.27], [4.31, 6.66, 9.26], [0.72, 0.59, 5.79], [9.79, 5.07, 3.97], [5.96, 2.95, 1.73], [2.92, 5.27, 6.83]]}}, "density": {"method": "The volume that VASP's r²SCAN+rVV10 gave after the learned potential's quench.", "known_error": "It was 4% from the measured density (root mean square) in 45 oxide glasses and dense films.", "g_per_cm3": 2.37}, "thermal_conductivity": {"method": "Calculated by the harmonic theory of Allen and Feldman, in r²SCAN+rVV10 without spin, by our plane-wave PAW DFT code. That relaxed the cell's atoms again at its volume, to 0.003 eV/Å, and found its force constants by perturbation theory, at 500 eV and Γ. They were interpolated to 4×4×4 wavevectors, with the long-ranged forces of the Born charges. A mode's diffusivity sums its couplings to the others by the heat flux, and we gave that sum's delta function a Gaussian's standard deviation of 1.5 meV, which is four spacings of the lower half of the modes. The modes have Bose–Einstein statistics, and the structure is frozen at every temperature. Anharmonicity, the long free paths of sound waves, any electrons' heat and a film's interfaces are left out.", "known_error": "It usually reads low, and it failed its check on films. For about 55 bulk oxide glasses at room temperature, it gave a median 0.8 of the measured value, and 0.65 to 1.1 for eight in ten. About a quarter of those were measured as diffusivities, which we multiplied by our own heat capacities. For 19 oxide and nitride films the median was 0.8 too, but that range was 0.5 to 1.6, and it predicted the changes between one laboratory's films no better than assuming none. In–Zn and In–Ga–Zn oxides read 0.45 to 0.75, and no oxide of Hf or Zr could be checked. Other temperatures are nearly unchecked, and the cold values can be much lower still, as Si₃N₄'s was at 100 K.", "at_300_k_w_per_m_k": 0.971, "along_x_y_and_z_at_300_k_w_per_m_k": [0.975, 0.937, 1.0], "by_temperature_w_per_m_k": {"100 K": 0.464, "150 K": 0.657, "200 K": 0.794, "250 K": 0.895, "300 K": 0.971, "400 K": 1.08, "500 K": 1.14, "600 K": 1.19}}, "dielectric_response": {"method": "Perturbation theory in r²SCAN+rVV10 by our DFT code, on a shifted 2×2×2 mesh, with the ions' part from the harmonic modes at Γ. One soft mode can dominate that part in a cell.", "known_error": "These weren't themselves checked against measurements. In 356 oxide cells both constants were a median 2% above those of a method in VASP, whose static constant erred by about 25% against measured oxides. That one was 1.6 to 1.8 times too high for five of nine films with much La or Zr, and only 0.4 to 0.6 of the four highest measured constants, those of Nb₂O₅, SrTa₂O₆, LaLuO₃ and a bismuth borate.", "electronic_dielectric_constant": 2.24, "static_dielectric_constant": 4.69, "mean_born_charges_e": {"Al": 2.71, "O": -1.64, "Si": 3.23}}, "run_times": ["r²SCAN+rVV10 relaxation, perturbation theory with a field and Allen–Feldman sums in our DFT code (99 atoms): 404 s on 16 vCPUs (AMD EPYC)."]}